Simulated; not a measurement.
{"formula": "PbFeO4", "space_group": "P2/c", "property": "band gap", "method": {"name": "HSE06, without phonons or spin–orbit coupling, but for the values that name the coupling", "program": "dft", "known_error": "In our tests on 44 magnetic insulators of 3d metals, HSE06 missed the measured gap, mostly an edge of absorption, by 0.7 eV on average, and was usually too wide."}, "notes": ["Whether the gap is direct is judged in the zone of the magnetic cell, which is twice as large as the crystal's primitive cell and folds its bands.", "HSE06 can hold up moments and open a false gap in a compound that is really a metal, as many with one d electron or a mixed valence are.", "That is with the moments along c, and is only an estimate, since a magnet's band edges may be other states in the two methods.", "The remaining notes are on the crystal's structure and ground state.", "r²SCAN+U can choose the wrong magnetic order, or give one to a crystal that really has none."], "caution": "The crystal's structure or ground state is in some doubt; see the notes after the results.", "values": {"band_gap_eV": 1.33, "gap_type": "direct", "least_direct_gap_eV": 1.33, "band_gap_with_spin_orbit_eV": 1.34, "sizes_of_the_largest_moments_within_atomic_spheres_μB": {"Fe": 3.3}}, "structure": {"cell": {"a": 4.767, "b": 5.547, "c": 5.28, "beta": 97.31}, "sites": [["Pb", "2e", 0, 0.1993, 0.25], ["Fe", "2f", 0.5, 0.6533, 0.25], ["O", "4g", 0.2493, 0.1151, 0.6063], ["O", "4g", 0.2832, 0.4159, 0.06]], "relaxed_in": "r²SCAN+U (U = 2.5 eV on Fe)", "starting_structure": "a calculated one, made by putting other elements into a structure from the Materials Project or the Crystallography Open Database and relaxing it with the learned potential PET-OMat"}, "ground_state": {"method": "r²SCAN+U", "program": "dft", "energy_above_hull_meV_per_atom": 117, "band_gap_eV": 0.53, "band_gap_with_spin_orbit_eV": 0.53, "magnetic_order": "antiferromagnetic"}, "notes_on_the_results": {"notes": ["The gap with spin–orbit coupling is HSE06's, plus the 0.01 eV that the coupling adds to the gap in r²SCAN+U on this structure.", "The coupling changes the ground state's gap by at most a third, and on average narrows its direct gaps by under a third of the least one, so the bands are taken not to be inverted by it.", "The remaining notes are on the crystal's structure and ground state.", "In its magnetic order, a distortion strains the crystal by up to 0.4% and shifts atoms by up to 0.01 Å, which is averaged out in the structure that is given."]}, "run_times": {"this_property": ["HSE06 single point with band energies (24 atoms, 36 k-points, bands at 6 k-points, spin-polarised): 76 s on 16 vCPUs (AMD EPYC)."]}}